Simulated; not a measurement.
{"formula": "BaPt2GaGe", "space_group": "I4mm", "property": "plasma frequency and Fermi velocity", "method": {"name": "r²SCAN", "program": "The DFT code and BoltzTraP2 26.3.1", "known_error": "In our tests on 28 metals, its plasma frequencies missed the measured ones by 13% in the median and were mostly too high, most of all in the magnets Fe and FeSn, at 1.7 and 2.6 times the measured."}, "notes": ["BoltzTraP2 interpolated the bands from 180 irreducible k-points. The sums over the Fermi surface are at 300 K, without spin–orbit coupling. The plasma frequency is Drude's, unscreened. All electrons are taken to have one mean free path λ, which isn't calculated. Correlations that make electrons heavier are left out."], "values": {"plasma_frequency_eV": 5.07, "rms_fermi_velocity_1e5_m_per_s": 6.77, "resistivity_times_mean_free_path_1e-16_ohm_m2": 14.0, "lowest_plasma_frequency_eV": 4.11, "highest_plasma_frequency_eV": 5.49, "resistivity_times_mean_free_path_along_best_axis_1e-16_ohm_m2": 11.6, "resistivity_times_mean_free_path_along_worst_axis_1e-16_ohm_m2": 23.9}, "structure": {"cell": {"a": 4.463, "c": 11.088}, "sites": [["Ba", "2a", 0, 0, 0], ["Pt", "4b", 0, 0.5, 0.2471], ["Ga", "2a", 0, 0, 0.3522], ["Ge", "2a", 0, 0, 0.6446]], "relaxed_in": "r²SCAN", "starting_structure": "a calculated one from the Alexandria database"}, "ground_state": {"method": "r²SCAN", "program": "dft", "energy_above_hull_meV_per_atom": 89, "magnetic_order": "none"}, "notes_on_the_results": {"notes": ["The plasma frequency is 5.49 eV in the ab plane and 4.11 along c, with a root mean square of 5.07. On their own k-mesh, these sums have 0.47 states per eV and atom at the Fermi level.", "The resistivity times λ is 11.6 × 10⁻¹⁶ Ω m² in the ab plane and 23.9 along c, with a harmonic mean of 14.0."]}, "run_times": {"this_property": ["r²SCAN single point with band energies, 3 runs (5 atoms, 400 k-points): from 18 s (bands at 89 k-points) to 26 s (bands at 320 k-points) on 4 vCPUs, summing to 69 s.", "BoltzTraP2, band interpolation and Boltzmann transport, 2 runs (5 atoms, 4 bands): 8 s (89 irreducible k-points) and 9 s (180 irreducible k-points) on 4 vCPUs (Intel Xeon).", "Together these used 5.7 vCPU-minutes."]}}